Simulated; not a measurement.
{"formula": "HfZrO4", "space_group": "P2_1", "property": "orbital make-up of the electronic states", "method": {"name": "r²SCAN, with Löwdin's projections of the states", "program": "our DFT code", "known_error": "In our tests on 61 crystals, our DFT code and VASP agreed within 0.05 eV on a centre and 1 point on a share nine times in ten, but another choice of orbitals often changes a share by 10 to 60% of itself, and typically moves a centre by 0.1 eV, or by 0.3 for an early metal's d and 0.7 for a metal's p."}, "notes": ["Our DFT code projects the states on free atoms' orbitals, made orthogonal by Löwdin's method, and our own script averages over energy, so counts and shares are approximate.", "A shell's centre is the mean energy of the middle 80% of its filled states, over all its element's atoms, and its marks are the means around their 10% and 90% points. Its count includes its share of the bonds, so a formally empty shell has one too.", "What a shell has below the lowest energy that is counted, as in the 2s bands of N, O and F, is left out, so its count can be short.", "Energies are from the valence-band top, and states are counted down to −12 eV. A shell may have gaps between its marks, so its centre is a mean and needn't be a level. Weight in a distant band can pull a mark far out, and the centre too.", "The shares of the highest filled and the lowest empty state are means over any states that are degenerate with them. Those within 0.3 eV can differ, since a flatter band nearby can outweigh that state.", "The rest of the states lies in shells that aren't named, such as most elements' outer s, or in no orbital, as between the atoms. Most metals' empty p shells aren't projected on, so their neighbours' counts and shares take in part of that weight.", "These states are calculated without spin–orbit coupling, which would split Hf 5d.", "The remaining notes are on the crystal's structure and ground state.", "The gap in r²SCAN is typically 20 to 30% too narrow, by our tests."], "structure": {"cell": {"a": 5.051, "b": 5.078, "c": 5.267, "beta": 90.03}, "sites": [["Hf", "2a", 0.2324, 0, 0.032], ["Zr", "2a", 0.2341, 0.5011, 0.4687], ["O", "2a", 0.0367, 0.2498, 0.7327], ["O", "2a", 0.0386, 0.7501, 0.7709], ["O", "2a", 0.428, 0.1387, 0.3662], ["O", "2a", 0.4338, 0.6433, 0.133]], "relaxed_in": "r²SCAN", "starting_structure": "an ordered model of a disordered alloy, made by putting other elements into a structure from the Materials Project or the Crystallography Open Database and relaxing it with the learned potential PET-OMat"}, "values": {"filled_shells": {"Hf 5d": {"electrons_per_atom": 1.6, "centre_eV": -3.39, "lower_mark_eV": -4.7, "upper_mark_eV": -1.4}, "Zr 4d": {"electrons_per_atom": 1.7, "centre_eV": -3.35, "lower_mark_eV": -4.7, "upper_mark_eV": -1.3}, "O 2p": {"electrons_per_atom": 4.9, "centre_eV": -2.35, "lower_mark_eV": -4.5, "upper_mark_eV": -0.6}}, "shares_within_0.3_eV_of_the_valence_band_top_percent": {"O 2p": 96, "Zr 4d": 1, "Hf 5d": 1, "the rest": 2}, "shares_within_0.3_eV_of_the_conduction_band_bottom_percent": {"Zr 4d": 67, "Hf 5d": 21, "O 2p": 9, "the rest": 3}, "shares_of_the_highest_filled_state_percent": {"O 2p": 98, "the rest": 1}, "shares_of_the_lowest_empty_state_percent": {"Zr 4d": 64, "Hf 5d": 24, "O 2p": 7, "the rest": 5}}, "ground_state": {"method": "r²SCAN", "program": "our DFT code", "energy_above_hull_meV_per_atom": 19, "magnetic_order": "none"}, "run_times": {"this_property": ["Our DFT code, r²SCAN single point with density of states (12 atoms, 5×5×5 k-mesh, 11×11×11 k-mesh for the density of states): 31 s on 16 vCPUs (AMD EPYC)."]}}